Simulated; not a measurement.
{"formula": "DyCd2", "space_group": "P6/mmm", "property": "plasma frequency and Fermi velocity", "method": {"name": "r²SCAN", "program": "Our DFT code and BoltzTraP2 26.3.1", "known_error": "In our tests on 28 metals, its plasma frequencies missed the measured ones by 13% in the median and were mostly too high, most of all in the magnets Fe and FeSn, at 1.7 and 2.6 times the measured."}, "notes": ["BoltzTraP2 interpolated the bands from 560 irreducible k-points. The sums over the Fermi surface are at 300 K, without spin–orbit coupling. The plasma frequency is Drude's, unscreened. All electrons are taken to have one mean free path λ, which isn't calculated. Correlations that make electrons heavier are left out.", "The remaining notes are on the crystal's structure and ground state.", "Dy is calculated as trivalent, with its 4f electrons held in the core, so their moment and levels are left out. Its PAW file is pslibrary's, regenerated with an added f projector that was set by agreement with VASP."], "structure": {"cell": {"a": 4.897, "c": 3.467}, "sites": [["Dy", "1a", 0, 0, 0], ["Cd", "2d", "1/3", "2/3", 0.5]], "relaxed_in": "r²SCAN", "starting_structure": "a calculated one from the Materials Project"}, "values": {"plasma_frequency_eV": 5.44, "rms_fermi_velocity_1e5_m_per_s": 6.53, "resistivity_times_mean_free_path_1e-16_ohm_m2": 11.6, "lowest_plasma_frequency_eV": 4.83, "highest_plasma_frequency_eV": 6.49, "resistivity_times_mean_free_path_along_best_axis_1e-16_ohm_m2": 7.89, "resistivity_times_mean_free_path_along_worst_axis_1e-16_ohm_m2": 15.1}, "ground_state": {"method": "r²SCAN", "program": "our DFT code", "energy_above_hull_meV_per_atom": 0, "magnetic_order_without_4f_moments": "none"}, "notes_on_the_results": {"notes": ["The plasma frequency is 4.83 eV in the ab plane and 6.49 along c, with a root mean square of 5.44. On their own k-mesh, these sums have 0.64 states per eV and atom at the Fermi level.", "The resistivity times λ is 15.1 × 10⁻¹⁶ Ω m² in the ab plane and 7.89 along c, with a harmonic mean of 11.6.", "The remaining notes are on the crystal's structure and ground state.", "An estimate puts this formula's other structure higher. It rests on a stored DFT result in our DFT code's r²SCAN+rVV10, shifted by a fit to the scale of our DFT code's r²SCAN. Only the shift depends on a structure that a learned potential relaxed."]}, "run_times": {"this_property": ["Our DFT code, r²SCAN single point with band energies, 5 runs (3 atoms, 704 k-points): from 7 s (bands at 98 k-points) to 10 s (bands at 560 k-points) on 4 vCPUs (AMD EPYC), summing to 44 s.", "BoltzTraP2, band interpolation and Boltzmann transport, 3 runs (3 atoms, 4 bands): from 8 s (98 irreducible k-points) to 13 s (560 irreducible k-points) on 4 vCPUs (AMD EPYC), summing to 30 s.", "Together these used 4.9 vCPU-minutes."]}}